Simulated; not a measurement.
{"formula": "HfP2O7", "space_group": "Pa-3", "property": "Seebeck coefficient against doping and temperature", "of": {"carriers": "holes"}, "method": {"name": "Boltzmann equation at a constant relaxation time, on r²SCAN's bands with spin–orbit coupling", "program": "The DFT code and BoltzTraP2 26.3.1", "known_error": "In our only tests with gaps over 1 eV in r²SCAN, on three oxides and TiCoSb, whose gaps reach 2.2 eV, it fell short of all 14 measured coefficients, typically by a third. Our checks add no k-points between the lines that a note describes, so a value can occasionally be off by several times what they show, above all where many bands cross near an edge, as in a supercell."}, "notes": ["Each mass is that of one parabolic band with as many holes and the same conductivity or Seebeck coefficient.", "While one sign of carrier conducts, the coefficient depends on how the relaxation time changes with energy, and not on its length. The second set of values has scattering in proportion to the density of states, which in doped crystals missed measurements by more, nearly always falling short, and sometimes had the wrong sign.", "Doping only moves the Fermi level in the static crystal's bands, which is crude at 10²¹ per cm³. Phonon drag and polarons are left out, and whether the crystal can be so doped or so heated isn't calculated.", "The remaining notes are on the crystal's structure and ground state.", "The gap in r²SCAN is typically 20 to 30% too narrow, by our tests."], "caution": "Some of these results are doubtful; see the notes after them.", "structure": {"cell": {"a": 8.427}, "sites": [["Hf", "4a", 0, 0, 0], ["P", "8c", 0.3922, 0.3922, 0.3922], ["O", "4b", 0.5, 0.5, 0.5], ["O", "24d", 0.0572, 0.7228, 0.4205]], "relaxed_in": "r²SCAN", "starting_structure": "a calculated one from the Materials Cloud three-dimensional crystals database, as copied in the data set Massive Atomic Diversity"}, "values": {"net_doping_per_cm3": [1e+18, 1e+19, 1e+20, 1e+21], "seebeck_coefficient_microvolt_per_K": {"300 K": [794, 596, 397, 196], "600 K": [832, 634, 435, 235], "900 K": [869, 670, 472, 274]}, "seebeck_coefficient_with_scattering_by_density_of_states_microvolt_per_K": {"300 K": [804, 606, 408, 210], "600 K": [853, 654, 456, 257], "900 K": [887, 689, 490, 292]}, "conductivity_over_relaxation_time_1e18_per_ohm_m_s": {"300 K": [0.0027, 0.027, 0.26, 2.4], "600 K": [0.0017, 0.017, 0.17, 1.6], "900 K": [0.0013, 0.013, 0.13, 1.2]}, "fermi_level_below_the_valence_band_top_eV": {"300 K": [-0.2, -0.14, -0.08, -0.02], "600 K": [-0.44, -0.32, -0.2, -0.07], "900 K": [-0.68, -0.5, -0.32, -0.14]}, "conductivity_mass_in_electron_masses": {"300 K": [11, 11, 11, 12], "600 K": [17, 17, 17, 18], "900 K": [22, 22, 22, 23]}, "seebeck_mass_in_electron_masses": {"300 K": [10, 10, 10, 9.3], "600 K": [6.9, 6.9, 6.8, 6.5], "900 K": [6.1, 6.1, 6.1, 5.9]}, "highest_power_factor_over_relaxation_time_1e10_W_per_m_K2_s": {"300 K": 9.4, "600 K": 8.8, "900 K": 9.4}, "doping_at_that_power_factor_per_cm3": {"300 K": 1e+21, "600 K": 1e+21, "900 K": 1e+21}, "seebeck_coefficient_at_that_power_factor_microvolt_per_K": {"300 K": 196, "600 K": 235, "900 K": 274}, "gap_of_these_bands_eV": 5.96}, "ground_state": {"method": "r²SCAN", "program": "dft", "energy_above_hull_meV_per_atom": 18, "magnetic_order": "none"}, "notes_on_the_results": {"notes": ["The holes are so heavy that they may hop rather than move in bands, which the calculation assumes.", "The bands have a gap of 5.96 eV, against a gap of 6.02 eV without spin–orbit coupling.", "Within 0.3 eV of their top, the valence bands have maxima at X (3 valleys, shared by 2 bands), at M (3 valleys, 0.10 eV lower), at M (one valley, 0.20 eV lower), at Γ (one valley, shared by 2 bands, 0.22 eV lower) and further off at other points. Valleys with a barrier of under 15 meV between them count as one. Where two bands cross, the interpolation can make the crossing look like a valley.", "The sums count the calculated bands' states within 1.2 eV of the band edges, with BoltzTraP2's limit on the Fermi function's argument (fd._FD_XMAX) set to 60. For the second set, our script finds the mean squared velocity at each energy in bins of 0.005 meV, on up to eight randomly shifted k-meshes.", "BoltzTraP2 interpolated the bands from 126 k-points that symmetry leaves distinct, and misses further points near the edges by about 1 meV. The crystal's lattice planes lie up to 8.4 Å apart, so each k-point near a band edge was put on a line of 20 across the zone, at right angles to those planes. As a check, the sums were repeated with lines of half as many, with other random shifts. That changes the given tables of Seebeck coefficients and conductivities by 3% or less, with a coefficient's size taken as at least 86 μV/K and at most 500.", "The highest power factor is sought among the dopings of 10¹⁷ to 10²¹ per cm³ that give the coefficient the carriers' own sign, and leave the Fermi level within 0.5 eV of the gap. At 300, 600 and 900 K it is still rising at one of those limits.", "The remaining notes are on the crystal's structure and ground state.", "The crystal lies 18 meV per atom above another structure of this formula, one from the Materials Project in space group P2_1/c."]}, "run_times": {"this_property": ["r²SCAN+SOC single point with band energies, 2 runs (40 atoms, 3×3×3 k-mesh): 47 s (bands at 11 k-points) and 58 s (bands at 42 k-points) on 16 vCPUs.", "r²SCAN+SOC single point with band energies (40 atoms, 3×3×3 k-mesh, bands at 111 k-points): 6.3 min on 16 vCPUs (Intel Xeon).", "BoltzTraP2, band interpolation and Boltzmann transport, 2 runs (40 atoms, 33 bands): 28 s (56 irreducible k-points) and 32 s (126 irreducible k-points) on 4 vCPUs (AMD EPYC).", "BoltzTraP2, band interpolation and search for valleys (40 atoms, 33 bands, 21 irreducible k-points): 2 s on 4 vCPUs (Intel Xeon).", "Together these used 2.2 vCPU-hours."]}}